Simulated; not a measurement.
{"reaction": "[Hf(OH)₄(H₂O)₂] + C₅H₈O₂ ⇌ [Hf(C₅H₇O₂)(OH)₃(H₂O)] + 2 H₂O", "what": "Exchange of hydroxide, oxide or water for C₅H₈O₂, to give Hf(IV) with 1 × acetylacetonate, at a net charge of 0", "ligand": {"name": "acetylacetonate", "as_a_neutral_molecule": "C₅H₈O₂", "SMILES_without_its_movable_protons,_and_with_its_donors_numbered": "CC(=[O:1])[CH-:3]C(C)=[O:2]"}, "about": "An equilibrium in water at 25 °C and infinite dilution, of the sort that decides what wet etches, cleans and polishes dissolve and keep in solution. A complex here has one central atom, and is given in its lowest form found, with whatever number of bound waters that has. Ions and ligands are crossed to fill series, so many of these species would really precipitate, polymerise or react further, or form too slowly to be seen, and none of that is considered.", "series": ["Exchange of hydroxide, oxide or water for C₅H₈O₂, to give M(IV) with 1 × acetylacetonate, at a net charge of 0", "Exchange of hydroxide, oxide or water for L, with a charge of 0, to give Hf(IV) with 1 × L, at a net charge of 0", "Exchange of hydroxide, oxide or water for C₅H₈O₂, to give Hf(IV) with n × acetylacetonate, at a net charge of 0", "Exchange of hydroxide, oxide or water for C₅H₈O₂, to give Hf(IV) with 1 × acetylacetonate, at a net charge of q"], "method": {"solvent": "There are two models of the water, both inside a continuum. The fuller one gives each solute 12 explicit outer waters, beyond any that are bound to its centre. The other has no outer waters. The continuum has no hydrogen bonds, and hydrates small or highly charged ions too weakly, so without outer waters a reaction that neutralises charge is often too favourable by many powers of ten.", "structures": "The learned potential OrbMol-v2, with a cheap continuum and corrections from DFT, searched the number of bound waters, the donors, the protons' places, the shape and the conformation. The lowest forms were then relaxed in B3LYP-D4 by PySCF, in C-PCM water with SMD's radii, with def2-SVP on H to F, def2-TZVP on heavier atoms (less the main groups' f functions), and diffuse functions on N, chalcogens and halogens. They were ranked by their free energy in ωB97M-V, the main method, less 8 kJ/mol for each bound water, which is our estimate of its gain from outer waters. The lowest was given outer waters, as were any close second and any likely form with one or two more bound waters, which may last only among outer ones. The lowest of those was then taken, by that method and the potential's vibrations, or by DFT's own where those were in doubt. It's used in every method. The model with no outer waters uses the form from which that cluster was begun, which needn't be its own lowest. Except under its clusters, a species is described below as it is with no outer waters.", "outer_waters": "The learned potential searched about 250 arrangements of the outer waters on that form, and B3LYP-D4 relaxed the whole of the likeliest cluster in which the solute keeps its protons and ligands. Its vibrations are from one-sided differences of DFT's forces, less the potential's estimate of their anharmonic error. A solute X has the chemical potential of X(H₂O)₁₂, less that of (H₂O)₁₂ at a twelfth of the liquid's concentration. One minimum so stands for the liquid's many arrangements. Bound waters may come off as it relaxes, which leaves more than 12 outer ones, and those further ones are subtracted at water's own chemical potential. The solute's conformation isn't searched again among the waters, so it may keep an inner hydrogen bond that they would really open. A free ligand, or an ion with only water's ligands, usually has the mean of two or three independent searches. Any CCSD(T) value with outer waters is ωB97M-V's, plus what CCSD(T) changes in the reaction without them, in which each proton is for this counted as H₃O⁺ less H₂O. There is none if a species has another form among the waters.", "free_energies": "All methods share the terms for nuclear motion: a rigid rotor with B3LYP-D4's unscaled harmonic vibrations, from differences of its forces, with Grimme's free-rotor entropy for modes under about 100 cm⁻¹. Small imaginary wavenumbers, which waters' nearly free turns often give, count as real. The terms include the spin's multiplicity and the symmetry number, which for a complex and its clusters is that of its donors on the nearest ideal polyhedron, halved if it's chiral and its ligand isn't. A linear complex has the whole molecule's, if that is larger. Other forms, conformers and orbital degeneracy aren't counted. Solutes are at 1 mol/L, and water is the pure liquid.", "stand_ins": "So it searched again, with a closed-shell element standing in for the centre, for the outer waters of [Hf(OH)₄(H₂O)₂], and for the outer waters of [Hf(C₅H₇O₂)(OH)₃(H₂O)]. DFT relaxed both results with the real element, and the second was taken if it was clearly lower or a new form.", "open_forms": "Where one of the free ligand's lowest forms was closed by a hydrogen bond from an acidic OH, its open conformers were searched too, and the lowest was also given outer waters, unless it lay far higher.", "energies": "Final energies are single points by PySCF, in the def2-TZVPD basis with density fitting, in SMD's continuum of water at 25 °C, with SMD18's radii for Br and I and at least 2 Å for each metal. Elements past Kr have def2's scalar-relativistic core potentials, and there is no other relativity, no spin–orbit coupling and no counterpoise correction. The second continuum is C-PCM, with 1.2 times the van der Waals radii (1.32 Å for H, and at least 2.4 Å for metals) and no surface tensions. The values in a vacuum are on the same structures. There most ions with two or more negative charges don't bind their last electrons, which only the basis holds in. CCSD(T) is a composite estimate of its basis limit in a vacuum, with ωB97M-V's solvation energy added: Hartree–Fock in quadruple zeta, MP2's correlation extrapolated from triple and quadruple zeta (both by PySCF), and Psi4's DLPNO-CCSD(T) less its local MP2 in triple zeta, with its normal cut-offs, but for a tight one on pairs and looser ones on triples. The bases are jun-cc-pV(n+d)Z for H, B to F and Al to Cl, cc-pwCVnZ for the d block, and aug-cc-pwCVnZ less its highest diffuse shell for the heavier p block, with core potentials from Cu on. The d block's outer cores and the heavier p block's d shells are correlated, and other cores are frozen. On 14 small reactions of ours, the local approximation was 0.014 eV (0.6% of their mean size) from canonical CCSD(T) on average, and at most 0.04 eV (3%), and bound every complex a little too weakly.", "water": "With outer waters, a water molecule's chemical potential is the step from (H₂O)₁₂ to (H₂O)₁₃, by the means of about 16 searches of each. Without them, it's that of one molecule in the continuum, at 55.34 mol/L.", "properties": "Charges, spins and Wiberg's bond orders are of ωB97M-V's orbitals in SMD, in intrinsic atomic orbitals that are built on the free atoms' Hartree–Fock orbitals. The frontier levels are that calculation's too, where the lowest empty one is often a diffuse state, and the dipole is about the centre of mass.", "tests": "Of 464 species that were searched again with twice the starts, 13 came out over 14 kJ/mol lower with outer waters, which is 2.5 powers of ten in a constant, and 13 as much higher. The largest fall was 25 kJ/mol. Of 925 searches of outer waters on ions that had several, 1 ended over 25 kJ/mol above their middle one, or the lower of two. Such a stray is left out, but wouldn't be noticed in a complex with a ligand, which nearly always has only one. In 189 reactions with no outer waters, ωB97M-V/def2-QZVPPD was 2.9 kJ/mol from the main method on average (4.2% of their free energies' mean size). In 189 reactions with no outer waters, ωB97M-V by Psi4 was 0.9 kJ/mol from the main method on average (1.3% of their free energies' mean size).", "runs": "The runs below include those on rival forms, whose warnings needn't apply to the forms that are used."}, "results": [{"model": "with 12 outer waters", "equation": "[Hf(OH)₄(H₂O)₂] + C₅H₈O₂ ⇌ [Hf(C₅H₇O₂)(OH)₃(H₂O)] + 2 H₂O", "known_error": "We found too few measured constants of this sort to check it. As a rough guide, this is the check of our binding constants. Against 553 binding constants that were measured, or follow from measured constants, ωB97M-V's values with 12 outer waters were 2.5 powers of ten off on average (50% of their mean size), with a mean error of +1.8.", "scatter": "Independent searches of one solute's outer waters scatter by about 6 kJ/mol, which here is a standard deviation of about 1.3 in the value.", "log₁₀ K of exchange": {"ωB97M-V": 7.2, "PBE0-D3(BJ)": 9.8, "r²SCAN-D4": 10.1, "CCSD(T)": 6.4}, "agreement": "The 4 methods agree in sign, and span 3.7, or 51% of ωB97M-V's value. They share the structures and the model of the water, whose errors aren't in that spread."}, {"model": "with no outer waters", "equation": "[Hf(OH)₄(H₂O)₂] + C₅H₈O₂ ⇌ [Hf(C₅H₇O₂)(OH)₃(H₂O)] + 2 H₂O", "known_error": "We found too few measured constants of this sort to check it. As a rough guide, this is the check of our binding constants. Against 553 binding constants that were measured, or follow from measured constants, ωB97M-V's values with no outer waters were 9.3 powers of ten off on average (185% of their mean size), with a mean error of +9.3.", "log₁₀ K of exchange": {"ωB97M-V": 7.8, "PBE0-D3(BJ)": 9.7, "r²SCAN-D4": 10.0, "LC-ωPBE-D3(BJ)": 7.1, "CCSD(T)": 7.1}, "agreement": "The 5 methods agree in sign, and span 2.9, or 37% of ωB97M-V's value. They share the structures and the model of the water, whose errors aren't in that spread.", "in_another_continuum": {"ωB97M-V in C-PCM": 8.6}}], "free_energy's_parts_kJ_per_mol": {"ωB97M-V energy in a vacuum": -100.4, "ωB97M-V SMD solvation": 60.3, "B3LYP-D4 nuclear motion, with spin and symmetry": -4.5, "total with no outer waters": -44.6, "ωB97M-V change to the model with outer waters": 3.6, "total with 12 outer waters": -41.0}, "species": [{"species": "[Hf(OH)₄(H₂O)₂]", "spin": "singlet", "coordination_number": 6, "shape": "distorted octahedral", "opposite_each_other": ["H₂O and OH", "H₂O and OH", "OH and OH"], "bonds_to_the_centre": [{"donor": "OH", "B3LYP-D4_lengths_Å": [2.021, 2.024, 2.038, 2.04], "ωB97M-V_bond_orders": [0.82, 0.81, 0.76, 0.76]}, {"donor": "H₂O", "B3LYP-D4_lengths_Å": [2.356, 2.368], "ωB97M-V_bond_orders": [0.29, 0.28]}], "ωB97M-V_charges_e": {"Hf": 1.69, "H₂O, on average": 0.17, "OH, on average": -0.51}, "most_positive_proton": {"on": "O", "ωB97M-V_charge_e": 0.435, "B3LYP-D4_bond_length_Å": 0.971}, "ωB97M-V_levels_eV": {"highest filled": -10.552, "lowest empty": 0.599}, "ωB97M-V_dipole_D": 15.72, "ωB97M-V_SMD_solvation_energy_kJ_per_mol": -217.2, "CCSD_T1_diagnostic": 0.015, "B3LYP-D4_zero_point_energy_kJ_per_mol": 253.5, "symmetry_number": 2, "searched": {"relaxations by the learned potential": 264, "constitutions ranked by DFT": 9, "forms that DFT began to relax": 6}, "other_forms": [{"form": "[Hf(OH)₄(H₂O)]", "spin": "singlet", "shape": "trigonal bipyramidal", "donors": {"OH": 4, "H₂O": 1}, "free_energy_above_it_with_no_outer_waters_kJ_per_mol": {"ωB97M-V": 10.7, "PBE0-D3(BJ)": 4.7, "r²SCAN-D4": 11.2, "LC-ωPBE-D3(BJ)": 7.1}}], "its_clusters_with_outer_waters": [{"hydrogen_bonds_given_to_the_outer_waters": 7, "hydrogen_bonds_taken_from_them": 5, "ωB97M-V_charge_on_them_e": 0.03, "B3LYP-D4_bonds_to_the_centre_Å": {"OH": [1.998, 2.036, 2.067, 2.097], "H₂O": [2.283, 2.369]}, "ωB97M-V_chemical_potential_less_that_with_no_outer_waters_kJ_per_mol": -18.2}, {"hydrogen_bonds_given_to_the_outer_waters": 8, "hydrogen_bonds_taken_from_them": 5, "ωB97M-V_charge_on_them_e": 0.0, "B3LYP-D4_bonds_to_the_centre_Å": {"OH": [2.013, 2.021, 2.071, 2.114], "H₂O": [2.293, 2.334]}, "ωB97M-V_chemical_potential_less_that_with_no_outer_waters_kJ_per_mol": -17.4}, {"hydrogen_bonds_given_to_the_outer_waters": 6, "hydrogen_bonds_taken_from_them": 4, "ωB97M-V_charge_on_them_e": 0.13, "B3LYP-D4_bonds_to_the_centre_Å": {"OH": [2.0, 2.057, 2.061, 2.087], "H₂O": [2.28, 2.326]}, "ωB97M-V_chemical_potential_less_that_with_no_outer_waters_kJ_per_mol": -18.5}]}, {"species": "C₅H₈O₂", "spin": "singlet", "the_ligands'_movable_protons_are_on": {"C": 1}, "ωB97M-V_most_negative_donor's_charge_e": -0.54, "ωB97M-V_levels_eV": {"highest filled": -9.901, "lowest empty": 1.082}, "ωB97M-V_dipole_D": 7.4, "ωB97M-V_SMD_solvation_energy_kJ_per_mol": -44.2, "CCSD_T1_diagnostic": 0.0145, "B3LYP-D4_zero_point_energy_kJ_per_mol": 316.0, "symmetry_number": 1, "searched": {"relaxations by the learned potential": 352, "constitutions ranked by DFT": 4, "forms that DFT began to relax": 10}, "other_forms": [{"form": "C₅H₈O₂", "spin": "singlet", "the_ligands'_movable_protons_are_on": {"carbonyl O": 1}, "conformation": "closed by a hydrogen bond from an acidic OH to another of its oxygens", "free_energy_above_it_with_no_outer_waters_kJ_per_mol": {"ωB97M-V": 3.9, "PBE0-D3(BJ)": -8.3, "r²SCAN-D4": -13.5, "LC-ωPBE-D3(BJ)": 9.0}}], "forms_compared_with_outer_waters": {"about": "Each is from its own search, and as DFT left it. Their free energies are by ωB97M-V and the learned potential's vibrations, and are unsure by about 10 kJ/mol. ", "forms": [{"form": "C₅H₈O₂", "spin": "singlet", "the_ligands'_movable_protons_are_on": {"C": 1}, "free_energy_kJ_per_mol": 0}, {"form": "C₅H₈O₂", "spin": "singlet", "the_ligands'_movable_protons_are_on": {"carbonyl O": 1}, "conformation": "closed by a hydrogen bond from an acidic OH to another of its oxygens", "free_energy_kJ_per_mol": 12}]}, "its_clusters_with_outer_waters": [{"hydrogen_bonds_given_to_the_outer_waters": 0, "hydrogen_bonds_taken_from_them": 3, "ωB97M-V_charge_on_them_e": -0.15, "ωB97M-V_chemical_potential_less_that_with_no_outer_waters_kJ_per_mol": 18.3}, {"hydrogen_bonds_given_to_the_outer_waters": 0, "hydrogen_bonds_taken_from_them": 4, "ωB97M-V_charge_on_them_e": -0.21, "ωB97M-V_chemical_potential_less_that_with_no_outer_waters_kJ_per_mol": 12.7}, {"hydrogen_bonds_given_to_the_outer_waters": 0, "hydrogen_bonds_taken_from_them": 4, "ωB97M-V_charge_on_them_e": -0.19, "ωB97M-V_chemical_potential_less_that_with_no_outer_waters_kJ_per_mol": 14.8}]}, {"species": "[Hf(C₅H₇O₂)(OH)₃(H₂O)]", "spin": "singlet", "coordination_number": 6, "shape": "distorted octahedral", "opposite_each_other": ["H₂O and OH", "OH and carbonyl O of C₅H₇O₂", "OH and carbonyl O of C₅H₇O₂"], "bonds_to_the_centre": [{"donor": "carbonyl O of C₅H₇O₂", "B3LYP-D4_lengths_Å": [2.17, 2.173], "ωB97M-V_bond_orders": [0.45, 0.45]}, {"donor": "OH", "B3LYP-D4_lengths_Å": [2.015, 2.018, 2.021], "ωB97M-V_bond_orders": [0.84, 0.82, 0.81]}, {"donor": "H₂O", "B3LYP-D4_lengths_Å": [2.355], "ωB97M-V_bond_orders": [0.28]}], "ωB97M-V_charges_e": {"Hf": 1.7, "C₅H₇O₂": -0.42, "H₂O": 0.17, "OH, on average": -0.49}, "most_positive_proton": {"on": "O", "ωB97M-V_charge_e": 0.438, "B3LYP-D4_bond_length_Å": 0.971}, "ωB97M-V_levels_eV": {"highest filled": -9.082, "lowest empty": 0.429}, "ωB97M-V_dipole_D": 12.83, "ωB97M-V_SMD_solvation_energy_kJ_per_mol": -139.5, "CCSD_T1_diagnostic": 0.0161, "B3LYP-D4_zero_point_energy_kJ_per_mol": 449.1, "symmetry_number": 1, "searched": {"relaxations by the learned potential": 660, "constitutions ranked by DFT": 57, "forms that DFT began to relax": 9}, "other_forms": [{"form": "[Hf(C₅H₇O₂)(OH)₃]", "spin": "singlet", "shape": "trigonal bipyramidal", "donors": {"carbonyl O of C₅H₇O₂": 2, "OH": 3}, "free_energy_above_it_with_no_outer_waters_kJ_per_mol": {"ωB97M-V": 22.9, "PBE0-D3(BJ)": 15.3, "r²SCAN-D4": 21.4, "LC-ωPBE-D3(BJ)": 18.8}}], "B3LYP-D4_harmonic_wavenumbers_cm⁻¹": "39 47 63 81 91 105 110 121 140 147 160 165 170 174 194 201 207 218 222 255 277 343 372 386 424 426 437 530 535 543 550 572 581 671 675 816 963 964 1025 1027 1036 1046 1210 1303 1351 1358 1371 1420 1421 1436 1439 1562 1571 1593 3034 3034 3108 3108 3159 3160 3226 3750 3827 3834 3847 3849", "B3LYP-D4_atoms_Å": "Hf 0.000 0.000 0.000; C 3.550 0.988 2.622; C 2.630 0.084 1.855; O 1.665 0.658 1.232; C 2.847 -1.304 1.841; C 2.050 -2.213 1.125; C 2.374 -3.678 1.136; O 1.028 -1.862 0.433; H 4.354 0.437 3.126; H 3.987 1.728 1.931; H 2.964 1.550 3.368; H 3.694 -1.695 2.402; H 2.545 -4.018 0.101; H 1.504 -4.237 1.519; H 3.255 -3.907 1.748; O -0.819 -0.387 2.173; O -1.714 -0.936 -0.508; O -0.671 1.905 0.049; O 0.872 0.103 -1.814; H -1.753 -0.178 2.338; H -0.322 0.020 2.902; H -2.309 -1.442 0.061; H -0.222 2.661 0.449; H 1.377 -0.626 -2.199", "forms_compared_with_outer_waters": {"about": "Each is from its own search, and as DFT left it. Their free energies are by ωB97M-V and the learned potential's vibrations, and are unsure by about 10 kJ/mol. ", "forms": [{"form": "[Hf(C₅H₇O₂)(OH)₃(H₂O)]", "spin": "singlet", "shape": "octahedral", "donors": {"carbonyl O of C₅H₇O₂": 2, "H₂O": 1, "OH": 3}, "free_energy_kJ_per_mol": 0}, {"form": "[Hf(C₅H₇O₂)(OH)₃(H₂O)₂]", "spin": "singlet", "shape": "capped octahedral", "donors": {"carbonyl O of C₅H₇O₂": 2, "H₂O": 2, "OH": 3}, "free_energy_kJ_per_mol": 10}]}, "its_clusters_with_outer_waters": [{"hydrogen_bonds_given_to_the_outer_waters": 4, "hydrogen_bonds_taken_from_them": 6, "ωB97M-V_charge_on_them_e": -0.08, "B3LYP-D4_bonds_to_the_centre_Å": {"carbonyl O of C₅H₇O₂": [2.165, 2.187], "OH": [2.005, 2.021, 2.084], "H₂O": [2.275]}, "ωB97M-V_chemical_potential_less_that_with_no_outer_waters_kJ_per_mol": -17.3}], "the_first_cluster's_B3LYP-D4_atoms_Å": "Hf 0.000 0.000 0.000; C 3.217 0.850 3.078; C 2.252 0.003 2.304; O 1.645 0.575 1.321; C 2.071 -1.346 2.642; C 1.280 -2.243 1.903; C 1.250 -3.700 2.256; O 0.567 -1.887 0.897; H 3.590 0.337 3.973; H 4.071 1.105 2.429; H 2.732 1.797 3.361; H 2.634 -1.739 3.487; H 1.600 -4.286 1.391; H 0.208 -4.002 2.451; H 1.872 -3.931 3.130; O -1.144 0.365 1.933; O -1.689 -0.876 -0.681; O -0.406 2.015 -0.347; O 1.098 -0.164 -1.670; H -2.101 0.644 1.802; H -0.761 0.987 2.614; H -2.387 -1.280 -0.123; H 0.043 2.397 -1.116; H 1.752 0.523 -1.944; O -3.095 2.411 -0.790; H -2.121 2.324 -0.635; H -3.257 1.774 -1.518; O 3.084 2.746 0.184; H 2.539 2.063 0.627; H 2.694 3.609 0.454; O 2.683 2.003 -2.418; H 2.837 2.353 -1.505; H 1.920 2.516 -2.767; O 1.948 5.153 0.987; H 1.823 5.758 0.241; H 1.047 4.792 1.180; O -0.510 0.597 -3.846; H -1.442 0.501 -3.548; H 0.021 0.234 -3.097; O -0.404 3.883 1.531; H -0.444 3.183 0.811; H -1.236 4.375 1.468; O 0.389 3.154 -3.557; H -0.039 2.267 -3.685; H -0.255 3.682 -3.063; O -3.016 0.317 -2.658; H -3.712 -0.258 -3.008; H -2.566 -0.202 -1.928; O -0.182 2.174 3.639; H -0.820 2.384 4.337; H -0.271 2.903 2.974; O -3.682 0.982 1.488; H -3.581 1.486 0.641; H -3.932 0.070 1.230; O -3.731 -1.791 1.017; H -4.344 -2.523 0.858; H -3.207 -2.033 1.820; O -1.971 -2.057 3.109; H -1.554 -1.224 2.795; H -2.349 -1.837 3.973"}], "run_times": ["a search by a learned potential (OrbMol-v2, with a cheap continuum), with single points by B3LYP-D4 in C-PCM water in PySCF, 3 runs (3 to 18 atoms): 18 to 187 s each on 8 vCPUs (AMD EPYC).", "relaxation of the likeliest forms by B3LYP-D4 in C-PCM water, in PySCF, 2 runs (18 to 27 atoms): 314 to 961 s each on 8 vCPUs (AMD EPYC).", "a search by a learned potential (OrbMol-v2, with a cheap continuum), with single points and forces by B3LYP-D4 in C-PCM water in PySCF, 2 runs (15 to 21 atoms): 188 to 214 s each on 8 vCPUs (AMD EPYC).", "relaxation of the likeliest forms by B3LYP-D4 in C-PCM water, in PySCF, 3 runs (3 to 15 atoms): 17 to 230 s each on 4 vCPUs (AMD EPYC).", "vibrations by B3LYP-D4 in C-PCM water, in PySCF, 4 runs (3 to 15 atoms): 5 to 464 s each on 4 vCPUs (AMD EPYC).", "def2-TZVPD single points in PySCF, in four functionals in SMD water, and in ωB97M-V also in C-PCM and a vacuum, 14 runs (3 to 24 atoms): 11 to 1,084 s each on 4 vCPUs (AMD EPYC, Intel Xeon).", "vibrations by B3LYP-D4 in C-PCM water, in PySCF, 3 runs (15 to 24 atoms): 211 to 763 s each on 16 vCPUs (AMD EPYC).", "a search for forms with more bound waters by a learned potential (OrbMol-v2, with a cheap continuum), with single points by B3LYP-D4 in C-PCM water in PySCF, 2 runs (21 to 30 atoms): 96 to 171 s each on 8 vCPUs (AMD EPYC).", "a search of outer waters by a learned potential (OrbMol-v2, with a cheap continuum), 11 runs (51 to 63 atoms): 573 to 1,346 s each on 32 vCPUs (AMD EPYC, Intel Xeon).", "relaxation with outer waters by B3LYP-D4 in C-PCM water, in PySCF, 14 runs (51 to 60 atoms): 490 to 1,308 s each on 16 vCPUs (AMD EPYC, Intel Xeon).", "a search of outer waters by a learned potential (OrbMol-v2, with a cheap continuum), with a closed-shell stand-in for the centre, 5 runs (51 to 63 atoms): 645 to 1,545 s each on 32 vCPUs (AMD EPYC, Intel Xeon).", "vibrations with outer waters by B3LYP-D4 in C-PCM water, in PySCF, 15 runs (51 to 60 atoms): 1,155 to 2,496 s each on 32 vCPUs (AMD EPYC, Intel Xeon).", "def2-TZVPD single points in PySCF, in three functionals in SMD water, 9 runs (51 atoms): 824 to 1,253 s each on 16 vCPUs (AMD EPYC, Intel Xeon).", "a search by a learned potential (OrbMol-v2, with a cheap continuum), with single points by B3LYP-D4 in C-PCM water in PySCF (33 atoms): 582 s on 16 vCPUs (AMD EPYC).", "a search by a learned potential (OrbMol-v2, with a cheap continuum), with single points and forces by B3LYP-D4 in C-PCM water in PySCF, 2 runs (30 to 33 atoms): 602 to 1,012 s each on 16 vCPUs (AMD EPYC, Intel Xeon).", "def2-TZVPD single points in PySCF, in four functionals in SMD water, and in ωB97M-V also in C-PCM and a vacuum (27 atoms): 592 s on 8 vCPUs (Intel Xeon).", "def2-TZVPD single points in PySCF, in three functionals in SMD water, 2 runs (60 to 63 atoms): 1,003 to 1,534 s each on 32 vCPUs (AMD EPYC).", "relaxation with outer waters by B3LYP-D4 in C-PCM water, in PySCF, 2 runs (63 atoms): 780 to 1,444 s each on 32 vCPUs (AMD EPYC)."]}